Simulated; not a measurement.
{"formula": "CoFe2O4", "space_group": "Imma", "property": "the elastic constants, and the bulk, shear and Young's moduli", "method": {"name": "small strains, starting from the crystal as relaxed in PBE", "program": "our DFT code", "run_in": "PBE", "as_run": ["Our DFT code strained the relaxed crystal, in PBE."], "by_quantity": ["elastic constant C₁₁, elastic constant C₁₂, elastic constant C₁₃, elastic constant C₃₃, elastic constant C₄₄, elastic constant C₆₆: PBE; in the model cell's axes, which needn't be the real crystal's"], "in_general": "The cell is strained slightly along each independent direction, its atoms are relaxed, and the elastic constants are read from the stresses, in the ground state's own method and magnetic order. The moduli are Hill's means for a dense polycrystal at 0 K. They say how a perfect crystal gives at first, and nothing of when it yields or breaks. Our DFT code, VASP or ABINIT gives the forces and stresses, and our own scripts fit the constants to them. Outside our DFT code they also relax the atoms, and they correct VASP's stress for its cutoff.", "caveats": ["The ground state's runs didn't search the filling of the open d or f shell, so a state of lower energy, perhaps with a gap, may have been missed.", "The real crystal is a cubic spinel that is mostly inverse, with Co and Fe mixed on the octahedral sites. This is an ordered model of the wholly inverse one, in Imma, whose a and b axes lie at 45° to the cube's."]}, "notes": ["Our DFT code strained the relaxed crystal, in PBE."], "structure": {"cell": {"a": 5.938, "b": 5.839, "c": 8.379}, "sites": [["Co", "4a", 0, 0, 0], ["Fe", "4c", 0.25, 0.25, 0.25], ["Fe", "4e", 0, 0.25, 0.622], ["O", "8h", 0, 0.0106, 0.248], ["O", "8i", 0.2412, 0.25, 0.0056]], "relaxed_in": "PBE", "starting_structure": "a guess, made by putting its elements into the structure of NiFe2O4 from the Materials Project"}, "values": {"bulk_modulus_in_GPa": 171, "shear_modulus_in_GPa": 57, "Young's_modulus_in_GPa": 155}, "notes_on_the_results": {"notes": ["Elastic constants in GPa (atoms relaxed under strains of about 2%, x along a and y in the plane of a and b): C₁₁ = 271, C₁₂ = 119, C₁₃ = 136, C₂₂ = 256, C₂₃ = 137, C₃₃ = 228, C₄₄ = 59.0, C₅₅ = 64.9, C₆₆ = 46.2.", "A polycrystal, by Hill's mean: bulk modulus 171 GPa, shear modulus 57.3 GPa, Young's modulus 155 GPa, Poisson's ratio 0.35."]}, "run_times": {"this_calculation": ["Our DFT code, PBE relaxation in a fixed cell for the elastic constants, 7 runs (14 atoms, 12×12×12 k-mesh, spin-polarised): from 50 s (2 steps) to 7.0 min (5 steps) on 16 vCPUs, summing to 31 min."]}}